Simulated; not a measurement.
{"formula": "Sr2Cu4As3P", "space_group": "P-4m2", "property": "electric field gradients and quadrupole couplings", "method": {"name": "r²SCAN", "program": "dft", "known_error": "In our tests on 74 crystals, 83 quadrupole couplings of various elements lay typically 10% from the measured ones, and within 25% four times in five, though small ones can be far off."}, "notes": ["The gradients are for atoms at rest. Vzz is the tensor's principal value of largest size. A coupling is the size of eQVzz/h, for the isotope's tabulated quadrupole moment Q (Stone, IAEA, INDC(NDS)-0833, 2021). A site's number counts its element's sites in the structure's order."], "caution": "Some of these results are doubtful; see the notes after them.", "values": {"sites": {"Sr": {"Vzz_1e21_V_per_m2": 1.12, "asymmetry": 0.05, "isotope": "87Sr", "quadrupole_coupling_size_MHz": 8.24, "highest_NQR_line_MHz": 1.37}, "Cu1": {"Vzz_1e21_V_per_m2": 0.7, "asymmetry": 0.0, "Vzz_axis": "along c", "isotope": "63Cu", "quadrupole_coupling_size_MHz": 3.7, "highest_NQR_line_MHz": 1.85}, "Cu2": {"Vzz_1e21_V_per_m2": 0.73, "asymmetry": 0.0, "Vzz_axis": "along c", "isotope": "63Cu", "quadrupole_coupling_size_MHz": 3.89, "highest_NQR_line_MHz": 1.94}, "Cu3": {"Vzz_1e21_V_per_m2": -1.89, "asymmetry": 0.01, "Vzz_axis": "along c (towards a neighbouring As)", "isotope": "63Cu", "quadrupole_coupling_size_MHz": 10.1, "highest_NQR_line_MHz": 5.04}, "As1": {"Vzz_1e21_V_per_m2": -19.6, "asymmetry": 0.0, "isotope": "75As", "quadrupole_coupling_size_MHz": 147, "highest_NQR_line_MHz": 73.7}, "As2": {"Vzz_1e21_V_per_m2": 1.52, "asymmetry": 0.19, "isotope": "75As", "quadrupole_coupling_size_MHz": 11.4, "highest_NQR_line_MHz": 5.74}, "P": {"Vzz_1e21_V_per_m2": -8.14, "asymmetry": 0.0}}}, "structure": {"cell": {"a": 4.279, "c": 9.929}, "sites": [["Sr", "2g", 0, 0.5, 0.2501], ["Cu", "1a", 0, 0, 0], ["Cu", "1b", 0.5, 0.5, 0], ["Cu", "2g", 0, 0.5, 0.6171], ["As", "1c", 0.5, 0.5, 0.5], ["As", "2g", 0, 0.5, 0.8669], ["P", "1d", 0, 0, 0.5]], "relaxed_in": "r²SCAN", "starting_structure": "a calculated one from the Alexandria database"}, "ground_state": {"method": "r²SCAN", "program": "dft", "energy_above_hull_meV_per_atom": 18, "magnetic_order": "none"}, "notes_on_the_results": {"notes": ["At Cu3, a coarser mesh of k-points changes the gradient by 6%.", "By Löwdin's projections, Cu1's d orbitals hold 9.75 electrons, and dxy + dx²−y² − (dxz + dyz)/2 − dz² is +0.01, with z along the axis of Vzz; Cu2's d orbitals hold 9.75 electrons, and dxy + dx²−y² − (dxz + dyz)/2 − dz² is +0.02, with z along the axis of Vzz; Cu3's d orbitals hold 9.68 electrons, and dxy + dx²−y² − (dxz + dyz)/2 − dz² is −0.03, with z along the axis of Vzz. These counts move charge from anions to cations, so they compare only between sites with like neighbours, and to about 0.03 electron. A positive imbalance makes Vzz more positive, but uneven p orbitals, which aren't counted, often outweigh it.", "At Sr, As1, As2 and P, a coarser mesh of k-points may change the gradient by up to a quarter, or by 0.04 × 10²¹ V/m² where it is small."]}, "run_times": {"this_property": ["r²SCAN single point with electric field gradients (10 atoms, 2,250 k-points): 41 s on 16 vCPUs (AMD EPYC).", "r²SCAN single point with electric field gradients (10 atoms, 1,024 k-points): 60 s on 4 vCPUs (AMD EPYC).", "r²SCAN single point (10 atoms, 486 k-points): 40 s on 4 vCPUs (AMD EPYC).", "Together these used 18 vCPU-minutes."]}}